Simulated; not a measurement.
{"title": "The residual resistivity of amorphous Ir65O35", "composition, at.%": {"Ir": 65.0, "O": 35.0}, "series": ["The residual resistivity of amorphous Ir–O"], "method": "The Kubo–Greenwood formula, summed by our own script on the levels and velocities of plane-wave PAW DFT in VASP 6.6.1, in r²SCAN, PBEsol and LDA, all on structures that PBEsol relaxed at 520 eV on 2×2×2 k-points. Each method has one self-consistent run on each cell, on 8 other inequivalent k-points, at 400 eV, with a Gaussian smearing of 0.1 eV and the PBE PAW datasets O and Ir. The runs have no spin, and no moments were tried. A periodic cell conducts perfectly by itself, so each one's conductivity, as a mean over directions, was summed with an added scattering rate η of 0.1 to 0.5 eV (a Lorentzian's half width), and fitted to 1/(ρ + aη) + cη. The result is the cells' mean ρ, and the extrapolation is our own. The atoms are at rest, so it leaves out phonons, as well as grain boundaries, surfaces, spin–orbit coupling and localisation beyond the cell.", "structures found by": "Three glasses of 140 atoms in a cube were quenched on the learned potential PET-MAD-XS, which has no spin, with every mass set to 40 u. Each random packing was held at 4200 K for 4 ps, cooled to 1260 K at a fixed volume, in 20 ps, and then further at zero pressure. The learned potential PET-MAD relaxed its atoms, and PBEsol then relaxed those and its volume. That is a far faster quench than any real one, and a deposited film may be less dense, differently ordered, partly crystalline or of several phases.", "our tests": "We haven't tested the size of the glass's cell, or the speed of its quench.", "lab check": "This method missed its lab check on glasses. r²SCAN (or PBEsol, for one with moments) was off by a factor of 1.5 on average, where our limit for passing is 1.35, against the measured resistivities of 14 amorphous alloys of transition metals with Si, Al or N. It was too low for 12 of them, and sevenfold too low for the richest in Si. It also put two of Ti with Si in the wrong order, among three pairs that differ only in composition. All were of two elements, only one had N, and none had Cu, Ru, Rh, Ir, B, C, O or two transition metals.", "doubts": ["Some of these results are doubtful; see the notes after them."], "results": {"r²SCAN": {"the residual resistivity, in µΩ·cm": 169, "the same from each cell alone, µΩ·cm": [162, 177, 166], "the same from η of 0.2 to 0.6 eV, µΩ·cm": 165, "states at the Fermi level, per eV and atom": 0.78}, "PBEsol": {"the residual resistivity, in µΩ·cm": 158, "the same from each cell alone, µΩ·cm": [152, 165, 158], "the same from η of 0.2 to 0.6 eV, µΩ·cm": 155, "states at the Fermi level, per eV and atom": 0.84}, "LDA": {"the residual resistivity, in µΩ·cm": 157, "the same from each cell alone, µΩ·cm": [151, 164, 156], "the same from η of 0.2 to 0.6 eV, µΩ·cm": 154, "states at the Fermi level, per eV and atom": 0.84}}, "the methods' range, as % of their mean": 7, "each element's rough share of the states at the Fermi level within the atoms' spheres, in r²SCAN, %": {"Ir": 88, "O": 12}, "the relaxed cells, in PBEsol": {"density, g/cm³": 15.5, "shortest and typical distance from an atom of the first element to the nearest of the second, Å": {"O–O": [2.26, 2.56], "O–Ir": [1.81, 1.95], "Ir–Ir": [2.41, 2.56]}}, "the first cell": {"vectors, Å": [[12.47, 0.0, 0.0], [0.0, 12.47, 0.0], [0.0, 0.0, 12.47]], "atoms, Å": [["O", 12.09, 4.79, 7.7], ["O", 5.4, 1.97, 0.19], ["O", 7.33, 2.19, 3.43], ["O", 3.08, 5.38, 1.9], ["O", 11.82, 2.41, 7.3], ["O", 9.04, 4.91, 10.01], ["O", 9.6, 1.15, 4.47], ["O", 11.77, 6.24, 5.21], ["O", 10.21, 3.03, 2.1], ["O", 7.41, 2.99, 10.54], ["O", 12.09, 1.29, 1.94], ["O", 5.15, 0.86, 2.67], ["O", 11.7, 0.26, 5.9], ["O", 5.88, 10.79, 2.85], ["O", 12.02, 2.71, 4.56], ["O", 4.98, 9.44, 4.9], ["O", 3.62, 9.72, 2.82], ["O", 4.49, 7.33, 3.02], ["O", 9.35, 1.76, 7.3], ["O", 11.12, 2.84, 10.11], ["O", 4.95, 3.43, 3.07], ["O", 7.79, 3.32, 0.96], ["O", 7.12, 8.37, 3.53], ["O", 3.88, 4.3, 12.16], ["O", 5.46, 8.44, 7.58], ["O", 2.63, 2.44, 10.64], ["O", 3.49, 4.8, 4.42], ["O", 3.37, 3.88, 8.37], ["O", 9.6, 3.58, 5.79], ["O", 6.99, 7.33, 6.05], ["O", 7.14, 7.64, 0.85], ["O", 0.07, 3.65, 0.7], ["O", 2.95, 1.64, 8.35], ["O", 9.35, 6.38, 5.9], ["O", 3.99, 7.21, 5.76], ["O", 0.17, 0.97, 10.86], ["O", 4.75, 6.06, 8.14], ["O", 1.55, 4.21, 6.03], ["O", 6.66, 10.55, 6.19], ["O", 6.81, 5.47, 11.44], ["O", 10.8, 0.3, 8.94], ["O", 12.1, 5.15, 2.54], ["O", 5.77, 5.51, 1.38], ["O", 1.51, 7.2, 3.24], ["O", 1.57, 1.02, 3.79], ["O", 2.74, 0.35, 1.58], ["O", 6.16, 5.79, 4.21], ["O", 1.41, 3.33, 3.15], ["O", 9.5, 5.98, 2.24], ["Ir", 7.32, 8.0, 7.94], ["Ir", 12.21, 8.73, 7.17], ["Ir", 2.19, 9.69, 0.33], ["Ir", 1.07, 12.28, 9.52], ["Ir", 10.54, 7.81, 5.21], ["Ir", 0.48, 8.06, 1.82], ["Ir", 11.66, 9.72, 3.56], ["Ir", 3.63, 10.21, 5.87], ["Ir", 2.42, 8.09, 6.87], ["Ir", 5.37, 11.92, 6.95], ["Ir", 1.51, 4.49, 8.1], ["Ir", 0.81, 7.26, 4.95], ["Ir", 5.8, 2.03, 6.64], ["Ir", 10.58, 0.94, 10.99], ["Ir", 5.92, 1.01, 9.1], ["Ir", 7.52, 0.91, 4.8], ["Ir", 4.1, 11.66, 2.45], ["Ir", 0.13, 5.71, 0.76], ["Ir", 4.2, 2.97, 4.84], ["Ir", 2.33, 11.94, 4.66], ["Ir", 11.13, 10.83, 5.9], ["Ir", 8.36, 4.31, 11.78], ["Ir", 4.67, 5.34, 2.9], ["Ir", 12.28, 10.51, 1.0], ["Ir", 11.11, 8.51, 9.62], ["Ir", 6.81, 5.31, 6.05], ["Ir", 5.62, 7.68, 4.66], ["Ir", 11.06, 8.48, 12.36], ["Ir", 0.19, 12.22, 3.01], ["Ir", 5.64, 5.85, 9.89], ["Ir", 8.53, 11.07, 5.57], ["Ir", 4.79, 4.34, 6.97], ["Ir", 4.19, 8.4, 1.35], ["Ir", 5.52, 6.73, 12.37], ["Ir", 2.75, 5.73, 5.98], ["Ir", 1.1, 7.64, 11.71], ["Ir", 12.06, 3.2, 2.56], ["Ir", 7.98, 0.17, 0.82], ["Ir", 0.21, 10.18, 10.92], ["Ir", 7.49, 11.05, 11.33], ["Ir", 10.65, 0.09, 1.13], ["Ir", 7.95, 1.16, 10.79], ["Ir", 8.05, 3.43, 6.9], ["Ir", 0.71, 2.8, 10.2], ["Ir", 4.08, 8.97, 8.79], ["Ir", 5.63, 0.33, 11.69], ["Ir", 3.68, 8.11, 11.23], ["Ir", 6.27, 8.47, 10.44], ["Ir", 9.44, 2.24, 0.5], ["Ir", 3.82, 4.05, 10.31], ["Ir", 1.58, 2.62, 4.95], ["Ir", 7.75, 11.44, 2.95], ["Ir", 1.06, 1.91, 7.8], ["Ir", 7.82, 0.59, 7.38], ["Ir", 3.28, 1.06, 6.49], ["Ir", 4.93, 0.53, 4.62], ["Ir", 10.17, 11.87, 3.69], ["Ir", 8.42, 8.7, 12.28], ["Ir", 9.57, 9.4, 7.32], ["Ir", 12.18, 6.45, 8.5], ["Ir", 1.37, 8.52, 9.2], ["Ir", 5.11, 10.2, 12.19], ["Ir", 7.33, 10.64, 8.07], ["Ir", 9.13, 11.87, 9.39], ["Ir", 2.93, 5.97, 0.11], ["Ir", 3.49, 0.64, 10.09], ["Ir", 6.21, 3.49, 8.94], ["Ir", 8.67, 9.36, 9.79], ["Ir", 6.45, 2.07, 1.76], ["Ir", 0.9, 11.96, 6.93], ["Ir", 3.1, 6.56, 9.09], ["Ir", 3.1, 11.31, 8.04], ["Ir", 2.74, 10.55, 10.4], ["Ir", 1.17, 9.8, 5.35], ["Ir", 8.86, 9.18, 3.87], ["Ir", 10.7, 2.01, 5.84], ["Ir", 11.53, 10.92, 8.58], ["Ir", 1.41, 5.29, 10.57], ["Ir", 9.69, 10.14, 1.63], ["Ir", 11.18, 3.86, 11.75], ["Ir", 6.6, 9.35, 1.69], ["Ir", 3.27, 12.05, 12.44], ["Ir", 9.87, 6.1, 0.35], ["Ir", 10.23, 10.85, 11.66], ["Ir", 9.77, 6.89, 7.69], ["Ir", 9.09, 6.89, 10.34], ["Ir", 10.4, 7.65, 2.42], ["Ir", 1.73, 10.22, 2.77], ["Ir", 7.8, 5.47, 8.47], ["Ir", 5.36, 11.03, 9.72], ["Ir", 11.56, 6.29, 10.91]]}, "notes_on_the_results": {"doubts": ["Its elements have begun to part, on the scale of the whole cell, so the value may depend on the cell's size."]}, "run_times": ["melting and quenching, on the learned potential PET-MAD-XS, 3 runs (140 atoms): 872 to 1,606 s each on 4 vCPUs (AMD EPYC, Intel Xeon).", "relaxations with the learned potential PET-MAD, and not DFT, 3 runs (140 atoms): 32 to 41 s each on 4 vCPUs (AMD EPYC, Intel Xeon).", "PBEsol relaxation, in VASP, 9 runs (140 atoms): 480 to 4,952 s each on 32 vCPUs (AMD EPYC, Intel Xeon).", "r²SCAN single point with optical matrix elements, in VASP, 3 runs (140 atoms): 1,658 to 2,017 s each on 32 vCPUs (AMD EPYC, Intel Xeon).", "PBEsol single point with optical matrix elements, in VASP, 3 runs (140 atoms): 911 to 2,034 s each on 32 vCPUs (AMD EPYC, Intel Xeon).", "LDA single point with optical matrix elements, in VASP, 3 runs (140 atoms): 980 to 2,291 s each on 32 vCPUs (AMD EPYC, Intel Xeon)."]}